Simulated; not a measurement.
{"formula": "CaAu6Sn2", "space_group": "P4/mmm", "property": "relaxed structure and formation energy", "method": {"name": "r²SCAN", "program": "dft", "known_error": "On alloys and other crystals with few anions or none in our tests, it missed measured formation enthalpies by 0.05 eV per atom and volumes by 1.5% on average. Its competing phases and elements may have used any of our builds. Put on one zero, their energies agreed within 0.13 meV per atom in nine of ten, but about one magnetic run in fifty ended in another state."}, "notes": ["The values with spin–orbit coupling rest on a further run, with no atom moved. All the others leave it out.", "The hull is built from a list of measured and predicted phases of these elements, in the same method. Most of those were relaxed by a learned potential and then loosely by DFT, which in a few left the potential's cell as it was.", "In our tests the cohesive energies of 22 transition metals missed by 0.4 eV per atom on average, and a compound carries its elements' errors in proportion.", "The states at the Fermi level are averaged over about 0.1 eV.", "A label such as Au1 counts that element's sites, in the structure's order.", "The formation energy is relative to fcc Ca, fcc Au and grey Sn.", "Our list of phases has no other structure of this formula, so none was compared.", "r²SCAN puts grey tin, the reference for Sn, about 0.1 eV per atom too far below white tin, the metal (against the real difference in Mehl et al., arXiv:2010.07168). So a metal's formation energy can be about 0.1 eV too high for each Sn atom, as our fit to measured intermetallics also finds, with a wide scatter. That changes its energy above the hull only where elemental Sn is a competing phase."], "values": {"formation_energy_eV_per_atom": -0.224, "energy_above_hull_meV_per_atom": 122, "cohesive_energy_eV_per_atom": 3.46, "band_gap_eV": 0.0, "states_at_fermi_level_per_eV_per_atom": 0.29, "unenhanced_sommerfeld_coefficient_mJ_per_K2_per_mol_of_atoms": 0.69, "density_g_per_cm3": 12.46, "volume_Å3_per_atom": 21.6, "magnetic_order": "none", "formation_energy_with_spin_orbit_eV_per_atom": -0.219, "band_gap_with_spin_orbit_eV": 0.0, "states_at_fermi_level_with_spin_orbit_per_eV_per_atom": 0.3, "dimensions_of_bonding": 3, "is_polar": false, "nearest_neighbours_Å": {"Au–Sn": 2.7, "Au–Au": 2.89, "Ca–Au": 3.58}, "neighbours": {"Ca": "8 Au at 3.58 Å and 8 Sn at 3.62 Å", "Au1": "12 Au (8 at 2.89 and 4 at 3.35 Å) [distorted cuboctahedron]", "Au2": "12 Au (8 at 2.89 and 4 at 3.35 Å) and 2 Sn at 2.95 Å", "Au3": "2 Sn at 2.70 Å, 9 Au (4 at 2.89, 1 at 3.31 and 4 at 3.35 Å) and 2 Ca at 3.58 Å", "Sn": "5 Au (4 at 2.70 and 1 at 2.95 Å), 1 Sn at 2.77 Å and 4 Ca at 3.62 Å"}, "lowest_mixture_of_other_formulas": [{"formula": "AuSn", "space_group": "P6_3/mmc", "share_of_atoms": 0.444, "formation_energy_eV_per_atom": -0.13, "structure_is_from": "the Materials Project"}, {"formula": "Ca2Au7", "space_group": "Cmcm", "share_of_atoms": 0.4, "formation_energy_eV_per_atom": -0.571, "structure_is_by_analogy": true}, {"formula": "CaAu6", "space_group": "C2/c", "share_of_atoms": 0.156, "formation_energy_eV_per_atom": -0.388, "structure_is_from": "OQMD"}], "energy_above_that_mixture_meV_per_atom": 122}, "structure": {"cell": {"a": 4.734, "c": 8.676}, "sites": [["Ca", "1a", 0, 0, 0], ["Au", "1b", 0, 0, 0.5], ["Au", "1d", 0.5, 0.5, 0.5], ["Au", "4i", 0, 0.5, 0.3095], ["Sn", "2h", 0.5, 0.5, 0.1598]], "relaxed_in": "r²SCAN", "before_relaxation": {"source": "a guess, made by putting other elements into a known structure and scaling its cell", "space_group": "P4/mmm", "cell": {"a": 4.718, "c": 8.9}, "sites": [["Ca", "1a", 0, 0, 0], ["Au", "1b", 0, 0, 0.5], ["Au", "1d", 0.5, 0.5, 0.5], ["Au", "4i", 0, 0.5, 0.2835], ["Sn", "2h", 0.5, 0.5, 0.1442]]}}, "notes_on_the_results": {"notes": ["DFT reaches this structure both by itself and after a learned potential has taken the relaxation's first steps. No distortion of lower symmetry was looked for, except any that an order of spins or orbitals brings, so the crystal may be unstable against one.", "No lower state came from starting with parallel spins."]}, "run_times": {"relaxation_and_ground_state": ["The learned potential PET-MAD, first guess at the structure, which DFT may not use (9 atoms): 14 s on 4 vCPUs (AMD EPYC).", "r²SCAN single point, 5 runs (9 atoms): from 9 s (192 k-points, light settings) to 12 s (192 k-points, spin-polarised, light settings) on 4 vCPUs (AMD EPYC), summing to 54 s.", "r²SCAN relaxation, 3 runs (9 atoms): from 9 s (72 k-points, 3 steps) to 19 s (192 k-points, 7 steps) on 4 vCPUs (AMD EPYC), summing to 45 s.", "r²SCAN relaxation (9 atoms, 486 k-points, 5 steps): 11 s on 16 vCPUs (AMD EPYC).", "r²SCAN single point with band energies (9 atoms, 216 k-points, bands at 121 k-points): 12 s on 16 vCPUs (AMD EPYC).", "r²SCAN single point with density of states (9 atoms, 108 k-points, 864-point k-mesh for the density of states): 20 s on 4 vCPUs (AMD EPYC).", "r²SCAN+SOC single point with density of states (9 atoms, 108 k-points, 864-point k-mesh for the density of states): 24 s on 16 vCPUs (AMD EPYC).", "Together these used 21 vCPU-minutes."]}}